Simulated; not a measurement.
{"material": "amorphous SiO₂/largely crystalline HfO₂ with an oxide layer of Be", "family": "dipole layers between amorphous silica and largely crystalline hafnia", "design": {"dopant": "Be", "codopant": null, "share": 50}, "added_cations_1e14_per_cm2": {"Be": 7.26}, "method": "Learned potentials made this structure. NEP89 quenched the two films, and PET-MAD relaxed them, and then, with every mass set to 25 u, melted the middle of the stack at 5000 K, held it at 3200 K for 4.5 ps, cooled it to 1400 K in 9 ps and then to 100 K, and relaxed it. r²SCAN at 500 eV (PAW, Γ point, dipole correction) then relaxed it for up to 12 steps, towards 0.12 eV/Å. Atoms tagged 0 stayed where the potentials put them, and those tagged 2 moved as one body. The undoped stacks' and crystalline oxides' values were calculated beforehand in the DFT code, with the same PAW files. A threshold shift is the vacuum step of a blank, which is the same stack with a layer of HfO₂, less this stack's.", "check_against_measurements": "This method missed its check: for six elements, differences between mean shifts were 0.32 V off, where 0.25 was allowed and predicting no change gives 0.44. That supports a large change's direction, and not its size. The other quantities are unchecked. No measured shift was compared for Be.", "limits": "There is no silicon channel, gate metal or fixed charge, and the layer was put at the interface by hand. The potentials have no explicit long-range electrostatics. PET-MAD's energies favour large dipoles more than r²SCAN's do, so it probably exaggerates differences between layers. The slab's free faces can set its gap. The melt's height is fixed by an assumed volume for each oxide, which the added thickness mostly repeats.", "note": "This is one small glass. Its step scatters from glass to glass by 0.6 to 1.2 V, depending on the layer, so only the mean of many is a prediction. A state's shares are as the DFT code divides it among the atoms, and another division would give other shares.", "zero_of_the_shifts": "The blank only adds HfO₂ to HfO₂, which should shift nothing, yet its vacuum step lies 0.26 ± 0.05 V from that of the stack with no layer, for an unknown cause. So the zero of these shifts is unsure by about that much, and those from the blank were mostly more negative than the measured ones.", "threshold_shift_of_all_cells_V": {"mean": 0.151, "standard_error": 0.078, "cells": 127, "mean_from_the_stack_with_no_layer": 0.411}, "r2SCAN": {"vacuum_step_hafnia_less_silica_eV": -1.701, "slab_gap_eV": 3.882, "highest_filled_state_shares": {"Si": 0.04, "O": 0.94, "Hf": 0.0, "Be": 0.02}, "lowest_empty_state_shares": {"Si": 0.0, "O": 0.44, "Hf": 0.54, "Be": 0.02}, "threshold_shift_V": 0.297, "largest_force_left_eV_per_angstrom": 0.066, "dopants": {"Be": {"effective_coordination_number": 2.9, "oxygen_bond_angstrom": 1.553, "share_of_its_oxygens_on_Si": 0.54, "share_of_its_oxygens_on_Hf": 0.75}}, "Si_O_Si_bridges": 38, "oxygens_on_one_Si": 21, "O_O_bonds": 0}, "structure_from_the_learned_potentials": {"cell_angstrom": [10.5, 10.5, 28.0], "elements": "Si O Si O O Si Si O Si O O O O Si O Si O O O O Si O Si O O Si Si Si O O O O Si O O Si O O O Si O O O Si O Si O O O O O O O Si Si O O O O O O O Si Si Si O Si O O Si O O O Hf O O O Hf Hf O Hf O O O O O O O O O O Hf O O O Hf O O O Hf O O O O O Hf O O O Hf O Hf O Hf Hf O Hf O O O O O Hf Hf O Hf Hf O O O Hf O Hf Hf O O Hf O O O Hf O Hf Hf Be Be O Be O Be Be O O O O O O Be Be Be", "tags": "0000110001101111111110100001111010101101010011010100110011100000000011001221112122121221222111111121221122212212212212111222111122122112212221111111111111111111", "positions_angstrom": [[4.75, 7.036, 8.812], [2.42, 5.132, 6.066], [0.911, 1.338, 6.331], [9.968, 1.146, 5.562], [7.729, 2.658, 12.168], [7.104, 5.463, 9.411], [4.015, 5.354, 6.444], [6.361, 6.863, 9.022], [9.177, 10.267, 5.995], [0.044, 8.642, 10.071], [7.098, 0.13, 12.274], [8.077, 5.046, 8.164], [2.395, 2.593, 12.221], [3.176, 10.009, 10.01], [5.942, 4.436, 9.806], [0.294, 10.146, 10.769], [3.141, 4.467, 10.281], [8.701, 6.285, 13.12], [4.326, 0.485, 9.317], [2.446, 8.665, 9.303], [1.725, 4.676, 9.593], [4.184, 5.686, 8.052], [2.234, 6.44, 13.594], [8.884, 2.545, 8.276], [4.571, 6.675, 5.655], [6.017, 2.934, 6.418], [1.333, 4.062, 6.659], [6.705, 1.576, 11.628], [1.033, 1.694, 16.618], [7.158, 2.437, 17.096], [3.87, 9.368, 11.39], [9.097, 10.41, 7.635], [0.685, 6.032, 18.685], [2.568, 8.235, 5.675], [1.801, 0.252, 10.492], [8.727, 3.839, 7.303], [10.44, 3.16, 13.002], [6.849, 1.301, 10.026], [7.56, 3.459, 6.214], [7.406, 6.305, 12.139], [10.188, 4.301, 6.666], [5.131, 1.957, 11.885], [1.618, 2.688, 5.825], [0.97, 7.788, 9.027], [1.178, 6.222, 9.314], [7.08, 9.187, 12.97], [4.386, 8.223, 7.751], [6.214, 5.427, 12.737], [6.209, 0.022, 7.67], [9.766, 0.695, 10.049], [0.701, 8.116, 7.493], [10.209, 9.089, 5.474], [0.683, 3.99, 10.644], [1.24, 3.726, 12.149], [6.171, 10.5, 6.04], [0.667, 1.459, 7.93], [7.993, 5.782, 10.723], [4.264, 3.559, 13.704], [4.173, 6.904, 10.273], [5.818, 1.536, 5.579], [7.659, 10.104, 5.465], [1.819, 3.884, 8.181], [4.148, 8.184, 6.129], [5.887, 1.155, 8.78], [1.2, 8.951, 6.189], [4.926, 4.071, 6.026], [9.696, 1.158, 8.521], [5.078, 9.391, 5.539], [3.19, 7.47, 12.758], [3.84, 2.212, 12.858], [1.77, 10.483, 6.2], [5.759, 2.565, 7.989], [9.582, 6.225, 18.274], [4.313, 2.478, 22.111], [0.312, 9.481, 20.523], [1.807, 3.642, 15.102], [1.715, 1.032, 18.9], [5.67, 9.437, 18.345], [6.979, 7.728, 21.008], [8.544, 9.12, 13.786], [4.315, 5.976, 22.11], [3.17, 0.728, 22.533], [6.847, 6.032, 16.993], [5.612, 7.726, 22.48], [8.606, 3.372, 14.595], [0.315, 5.98, 20.522], [5.563, 9.48, 20.524], [0.932, 7.318, 14.023], [0.36, 4.228, 22.477], [8.089, 2.478, 20.719], [8.091, 5.978, 20.717], [3.623, 4.2, 15.662], [6.822, 7.642, 18.955], [5.795, 9.131, 13.94], [6.187, 4.203, 18.83], [5.406, 6.055, 18.402], [4.087, 2.927, 17.104], [9.429, 1.016, 17.946], [8.419, 4.228, 22.53], [8.169, 7.5, 17.351], [5.56, 2.479, 20.524], [3.171, 7.729, 22.532], [8.979, 6.023, 15.797], [1.679, 7.32, 18.88], [0.31, 2.477, 20.52], [9.564, 2.477, 22.107], [3.168, 4.228, 22.535], [10.125, 0.616, 14.833], [5.61, 4.227, 22.48], [9.567, 9.477, 22.111], [6.819, 0.731, 18.85], [9.564, 5.977, 22.108], [0.363, 0.729, 22.48], [7.589, 4.194, 16.092], [1.728, 4.228, 21.007], [2.841, 9.479, 20.72], [0.107, 10.323, 16.699], [5.563, 5.977, 20.523], [4.272, 0.407, 18.136], [9.667, 8.546, 16.283], [1.198, 4.397, 18.889], [8.421, 0.73, 22.535], [4.315, 9.478, 22.109], [6.978, 0.728, 21.009], [3.839, 5.615, 17.256], [2.709, 7.425, 16.832], [3.893, 9.379, 13.657], [3.628, 0.849, 13.715], [2.838, 2.479, 20.722], [2.842, 5.977, 20.72], [5.436, 2.339, 18.344], [5.611, 0.73, 22.482], [1.727, 0.727, 21.005], [9.565, 7.41, 14.425], [5.865, 4.385, 15.219], [8.09, 9.478, 20.727], [1.73, 7.728, 21.006], [3.26, 8.658, 15.326], [8.421, 7.725, 22.534], [0.362, 7.729, 22.479], [6.977, 4.228, 21.006], [3.029, 6.088, 14.963], [0.102, 2.729, 15.115], [0.43, 2.504, 18.361], [8.813, 3.174, 13.039], [9.692, 10.293, 13.566], [7.073, 9.156, 16.981], [4.494, 4.697, 9.779], [1.84, 9.534, 17.261], [5.6, 4.45, 13.67], [10.115, 5.428, 16.761], [4.354, 7.943, 18.013], [1.053, 6.052, 16.94], [1.747, 5.169, 12.737], [6.996, 7.898, 11.999], [9.875, 3.785, 16.854], [10.482, 10.122, 12.324], [7.915, 1.295, 17.868], [3.706, 7.801, 11.343], [2.7, 0.149, 18.035]]}, "structure_after_r2SCAN": {"cell_angstrom": [10.5, 10.5, 28.0], "elements": "Si O Si O O Si Si O Si O O O O Si O Si O O O O Si O Si O O Si Si Si O O O O Si O O Si O O O Si O O O Si O Si O O O O O O O Si Si O O O O O O O Si Si Si O Si O O Si O O O Hf O O O Hf Hf O Hf O O O O O O O O O O Hf O O O Hf O O O Hf O O O O O Hf O O O Hf O Hf O Hf Hf O Hf O O O O O Hf Hf O Hf Hf O O O Hf O Hf Hf O O Hf O O O Hf O Hf Hf Be Be O Be O Be Be O O O O O O Be Be Be", "tags": "0000110001101111111110100001111010101101010011010100110011100000000011001221112122121221222111111121221122212212212212111222111122122112212221111111111111111111", "positions_angstrom": [[4.75, 7.036, 8.812], [2.42, 5.132, 6.066], [0.911, 1.338, 6.331], [9.968, 1.146, 5.562], [7.795, 2.584, 12.198], [7.107, 5.463, 9.412], [4.015, 5.354, 6.444], [6.361, 6.863, 9.022], [9.177, 10.267, 5.995], [0.054, 8.637, 10.08], [7.172, 0.054, 12.239], [8.077, 5.046, 8.164], [2.478, 2.555, 12.206], [3.18, 9.99, 10.027], [5.939, 4.445, 9.816], [0.298, 10.141, 10.77], [3.139, 4.469, 10.292], [8.736, 6.226, 13.152], [4.341, 0.468, 9.348], [2.452, 8.653, 9.304], [1.726, 4.67, 9.598], [4.184, 5.686, 8.052], [2.271, 6.371, 13.639], [8.884, 2.545, 8.276], [4.571, 6.675, 5.655], [6.017, 2.934, 6.418], [1.333, 4.062, 6.659], [6.767, 1.516, 11.628], [1.073, 1.588, 16.685], [7.21, 2.344, 17.173], [3.849, 9.325, 11.414], [9.097, 10.41, 7.635], [0.731, 5.912, 18.737], [2.568, 8.235, 5.675], [1.808, 0.237, 10.501], [8.727, 3.839, 7.303], [10.522, 3.068, 13.03], [6.866, 1.297, 10.018], [7.56, 3.459, 6.214], [7.442, 6.244, 12.161], [10.188, 4.301, 6.666], [5.196, 1.874, 11.926], [1.618, 2.688, 5.825], [0.97, 7.788, 9.027], [1.178, 6.218, 9.324], [7.13, 9.136, 12.979], [4.386, 8.223, 7.751], [6.254, 5.366, 12.767], [6.209, 0.022, 7.67], [9.776, 0.693, 10.051], [0.701, 8.116, 7.493], [10.209, 9.089, 5.474], [0.709, 3.964, 10.669], [1.298, 3.665, 12.156], [6.171, 10.5, 6.04], [0.667, 1.459, 7.93], [8.008, 5.756, 10.726], [4.338, 3.473, 13.738], [4.18, 6.883, 10.278], [5.818, 1.536, 5.579], [7.659, 10.104, 5.465], [1.819, 3.884, 8.181], [4.148, 8.184, 6.129], [5.887, 1.155, 8.78], [1.2, 8.951, 6.189], [4.926, 4.071, 6.026], [9.696, 1.158, 8.521], [5.078, 9.391, 5.539], [3.205, 7.41, 12.791], [3.897, 2.142, 12.876], [1.77, 10.483, 6.2], [5.759, 2.565, 7.989], [9.624, 6.098, 18.326], [4.322, 2.353, 22.185], [0.322, 9.356, 20.596], [1.896, 3.514, 15.146], [1.73, 0.902, 18.967], [5.692, 9.315, 18.411], [6.988, 7.602, 21.082], [8.583, 9.054, 13.814], [4.324, 5.851, 22.184], [3.179, 0.603, 22.606], [6.9, 5.876, 17.083], [5.621, 7.601, 22.554], [8.686, 3.263, 14.624], [0.324, 5.855, 20.596], [5.572, 9.355, 20.598], [0.958, 7.23, 14.095], [0.369, 4.102, 22.551], [8.098, 2.352, 20.793], [8.1, 5.853, 20.791], [3.704, 4.108, 15.694], [6.857, 7.52, 19.024], [5.833, 9.109, 13.944], [6.19, 4.079, 18.924], [5.44, 5.932, 18.462], [4.164, 2.826, 17.132], [9.454, 0.896, 17.993], [8.428, 4.103, 22.604], [8.2, 7.369, 17.417], [5.569, 2.354, 20.598], [3.18, 7.604, 22.606], [9.023, 5.923, 15.84], [1.712, 7.2, 18.96], [0.319, 2.352, 20.593], [9.574, 2.352, 22.181], [3.178, 4.103, 22.609], [10.203, 0.499, 14.873], [5.62, 4.102, 22.554], [9.576, 9.352, 22.184], [6.855, 0.608, 18.908], [9.573, 5.852, 22.181], [0.372, 0.604, 22.553], [7.67, 4.075, 16.127], [1.737, 4.103, 21.08], [2.85, 9.354, 20.794], [0.149, 10.217, 16.744], [5.572, 5.852, 20.597], [4.29, 0.29, 18.214], [9.687, 8.452, 16.348], [1.227, 4.277, 18.957], [8.43, 0.605, 22.608], [4.324, 9.353, 22.183], [6.987, 0.603, 21.083], [3.891, 5.507, 17.296], [2.757, 7.333, 16.869], [3.923, 9.315, 13.685], [3.649, 0.788, 13.738], [2.847, 2.354, 20.795], [2.851, 5.852, 20.794], [5.474, 2.223, 18.396], [5.62, 0.604, 22.555], [1.736, 0.602, 21.079], [9.587, 7.331, 14.477], [5.957, 4.288, 15.244], [8.099, 9.353, 20.8], [1.739, 7.603, 21.08], [3.314, 8.573, 15.355], [8.43, 7.6, 22.608], [0.371, 7.604, 22.552], [6.986, 4.103, 21.08], [3.069, 5.996, 15.002], [0.184, 2.624, 15.152], [0.459, 2.382, 18.42], [8.899, 3.073, 13.067], [9.733, 10.216, 13.592], [7.08, 9.01, 17.038], [4.494, 4.736, 9.82], [1.881, 9.412, 17.314], [5.671, 4.368, 13.702], [10.153, 5.331, 16.817], [4.388, 7.825, 18.069], [1.1, 5.942, 16.998], [1.783, 5.097, 12.79], [7.029, 7.836, 12.032], [9.929, 3.685, 16.898], [10.498, 10.099, 12.332], [7.943, 1.177, 17.926], [3.704, 7.758, 11.368], [2.724, 0.029, 18.102]]}, "run_times": ["melt and quench of 2 cells with the learned potential PET-MAD, 64 runs (160 atoms): 2,552 to 5,423 s each on 4 vCPUs (AMD EPYC, Intel Xeon).", "r²SCAN relaxation, 127 runs (160 atoms): 100 to 763 s each on 16 vCPUs (AMD EPYC, Intel Xeon).", "HSE06 single point, 4 runs (160 atoms): 381 to 795 s each on 16 vCPUs (AMD EPYC, Intel Xeon)."]}